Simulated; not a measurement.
{"formula": "Sr3Pd4Zn4", "space_group": "Immm", "property": "Bader charges", "method": {"name": "r²SCAN, with Bader's analysis of the density", "program": "our DFT code", "known_error": "In our tests on over 100 crystals, our DFT code's and VASP's mean charges of an element differed by 0.01 e in the median, and by about 0.3 e at most, in perchlorates, where our DFT code's match a calculation with all the electrons."}, "notes": ["Sites are numbered by element in the order of the structure's list, and are given only where an element's atoms differ by 0.05 e or more.", "A Bader charge is not an oxidation state: in a salt it's usually smaller, and in an alloy it also counts how the atoms share the space.", "Our own script averages the atoms' charges, and gives any maximum of the density on a bond between two like atoms of a non-metal or metalloid to those atoms.", "Electrons between the atoms, as in an electride, count as an atom's unless the density has a maximum there."], "values": {"mean_charges_e": {"Sr": 1.39, "Pd": -1.04, "Zn": -0.01}, "charges_of_unlike_sites_e": {"Zn1": 0.16, "Zn2": -0.18}, "mean_basin_volumes_Å3": {"Sr": 19.5, "Pd": 27.2, "Zn": 18.9}}, "structure": {"cell": {"a": 4.33, "b": 4.346, "c": 25.871}, "sites": [["Sr", "2a", 0, 0, 0], ["Sr", "4j", 0.5, 0, 0.3518], ["Pd", "4i", 0, 0, 0.4479], ["Pd", "4j", 0.5, 0, 0.198], ["Zn", "4i", 0, 0, 0.25], ["Zn", "4j", 0.5, 0, 0.1002]], "relaxed_in": "r²SCAN", "starting_structure": "a calculated one from the Alexandria database"}, "ground_state": {"method": "r²SCAN", "program": "our DFT code", "energy_above_hull_meV_per_atom": 25, "magnetic_order": "none"}, "run_times": {"this_property": ["Our DFT code, r²SCAN single point with Bader charges (11 atoms, 400 k-points): 23 s on 16 vCPUs (AMD EPYC)."]}}